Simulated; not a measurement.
{"formula": "Sr3InO", "space_group": "Pm-3m", "property": "surface energy and work function", "of": {"face": "(1 1 1)", "termination": "half a plane of O, with Sr3In at 1.49 Å beneath it as cut"}, "method": {"name": "r²SCAN+rVV10 on a slab", "program": "dft", "known_error": "In our r²SCAN tests on four faces of Fe and Ni, work functions were 0.25 to 1.0 eV too low, and Fe's mean surface energy matched measurement; other magnets' are untested."}, "notes": ["The slab was started in the crystal's magnetic order, and no other was tried at the face.", "The surface stress is rough: in our test on one face of a metal, it went from 0.8 to 1.9 N/m with the mesh and the thickness.", "The cut leaves half of one plane on each side, and a face that ends in a whole plane can have very different values.", "The cut breaks 12.9 Sr–In (3.64 to 3.69 Å) and 6.5 Sr–O (2.54 to 2.61 Å) bonds per nm², for the two new faces together.", "The slab is bare and stoichiometric. A learned potential (PET-OMat) chose its cut and starting positions, from which r²SCAN+rVV10 relaxed it. A reconstruction may have been missed, and no other thickness was tried.", "The remaining notes are on the crystal's structure and ground state.", "r²SCAN+rVV10 can give a metal moments that are too large, or that the real one lacks, and can choose the wrong order."], "caution": "The crystal's structure or ground state is in some doubt; see the notes after the results.", "structure": {"cell": {"a": 5.178}, "sites": [["Sr", "3c", 0, 0.5, 0.5], ["In", "1a", 0, 0, 0], ["O", "1b", 0.5, 0.5, 0.5]], "relaxed_in": "r²SCAN+rVV10", "starting_structure": "a calculated one, made by putting other elements into a structure from the Materials Project or the Crystallography Open Database and relaxing it with the learned potential PET-OMat", "slab": {"atoms": 80, "thickness_A": 12.0, "surface_cell": {"a": 7.38, "b": 25.17, "gamma": 90.0}}}, "values": {"surface_energy_J_per_m2": 0.96, "work_function_eV": 3.3, "tensile_surface_stress_averaged_over_directions_N_per_m": -0.5, "outer_atoms_move_out_from_slab_middle_A": {"O": -0.56}}, "ground_state": {"method": "r²SCAN+rVV10", "program": "dft", "energy_above_hull_meV_per_atom": 0, "magnetic_order": "antiferromagnetic"}, "notes_on_the_results": {"notes": ["Another cut of this face gives 0.97 J/m², as the mean of its two sides.", "The remaining notes are on the crystal's structure and ground state.", "In its magnetic order, a distortion strains the crystal by up to 1.6% and shifts atoms by up to 0.01 Å, which is averaged out in the structure that is given."]}, "run_times": {"this_property": ["The learned potential PET-OMat, first guess at the structure, which DFT may not use (20 atoms): 6 s on 4 vCPUs (Intel Xeon).", "The learned potential PET-OMat, screening and relaxations of candidate slabs, 4 runs: from 48 s (at most 96 atoms, 1 face) to 3.7 min (at most 142 atoms, 2 faces) on 16 vCPUs (AMD EPYC), summing to 7.1 min.", "r²SCAN+rVV10 relaxation in a fixed cell, 5 runs (spin-polarised, cell with vacuum): from 55 s (20 atoms, 49 k-points, 5 steps) to 12 min (80 atoms, 10 k-points, 7 steps) on 16 vCPUs (AMD EPYC), summing to 20 min.", "r²SCAN+rVV10 relaxation in a fixed cell (80 atoms, 10 k-points, spin-polarised, cell with vacuum, 10 steps): 18 min on 32 vCPUs (AMD EPYC).", "r²SCAN+rVV10 single point, 9 runs (spin-polarised): from 48 s (20 atoms, 484 k-points) to 24 min (80 atoms, 24 k-points, cell with vacuum) on 16 vCPUs (AMD EPYC), summing to 59 min.", "Together these used 32 vCPU-hours.", "These runs were for 6 cuts of its faces together."]}}